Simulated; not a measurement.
{"formula": "BaSrMnSe3", "space_group": "Pnma", "property": "surface energy and band edges", "of": {"face": "(1 0 1)", "termination": "Sr, with 2 Se at 1.44 Å and BaSe at 2.71 Å beneath it as cut"}, "method": {"name": "r²SCAN+rVV10 on a slab, with HSE06 for the band edges that are marked so", "program": "dft", "known_error": "Magnets with a gap are untested, and on ten faces of other crystals ionisation energies were on average 0.8 eV too low in r²SCAN and 0.4 eV off in HSE06, and up to 1.7 and 1.1 too low."}, "notes": ["The slab was started in the crystal's magnetic order, and no other was tried at the face.", "The moments are sizes, for each element's outermost atoms, however deep those lie. Each is within a sphere whose radius is about 0.4 of its atom's shortest bond, so a change in that bond at the face changes the value by that alone.", "The cut isn't flat, but goes round some atoms.", "The cut breaks 7.0 Ba–Se (3.28 to 3.31 Å) and 7.0 Sr–Se (3.19 to 3.26 Å) bonds per nm², for the two new faces together.", "The slab's atoms weren't shaken in DFT, so any distortion that orders the orbitals at the face may have been missed. In our tests with a U on six faces whose ions have a choice of orbitals, shaking lowered two surface energies, by 12 and 23%.", "The slab is bare and stoichiometric. A learned potential (PET-OMat) chose its cut and starting positions, from which r²SCAN+rVV10 relaxed it, with its middle held. A reconstruction may have been missed.", "The remaining notes are on the crystal's structure and ground state.", "Without a U, the gap in r²SCAN+rVV10 of a compound with moments on an open d shell can be several times too narrow.", "r²SCAN+rVV10 can choose the wrong magnetic order, or give one to a crystal that really has none."], "values": {"surface_energy_J_per_m2": 0.66, "ionisation_energy_eV": 3.49, "electron_affinity_eV": 1.64, "ionisation_energy_hse06_eV": 3.89, "electron_affinity_hse06_eV": 1.34, "gap_at_face_eV": 1.85, "tensile_surface_stress_averaged_over_directions_N_per_m": -0.4, "outer_atoms_move_out_from_slab_middle_A": {"Sr": -0.63}, "moment_within_spheres_of_topmost_atoms_μB": {"Mn": 4.12}, "their_moment_within_spheres_in_the_crystal_μB": {"Mn": 4.15}}, "structure": {"cell": {"a": 8.972, "b": 4.302, "c": 17.705}, "sites": [["Ba", "4c", 0.2396, 0.25, 0.0408], ["Sr", "4c", 0.0774, 0.25, 0.7821], ["Mn", "4c", 0.1286, 0.25, 0.3639], ["Se", "4c", 0.0048, 0.25, 0.6016], ["Se", "4c", 0.1854, 0.25, 0.226], ["Se", "4c", 0.3823, 0.25, 0.4206]], "relaxed_in": "r²SCAN+rVV10", "starting_structure": "a calculated one from the Open Quantum Materials Database", "slab": {"atoms": 144, "thickness_A": 24.0, "surface_cell": {"a": 8.6, "b": 19.85, "gamma": 90.0}}}, "ground_state": {"method": "r²SCAN+rVV10", "program": "dft", "energy_above_hull_meV_per_atom": 12, "magnetic_order": "antiferromagnetic"}, "notes_on_the_results": {"notes": ["Another cut of this face gives 0.7 J/m²."]}, "run_times": {"this_property": ["The learned potential PET-OMat, first guess at the structure, which DFT may not use (48 atoms): 8 s on 4 vCPUs (AMD EPYC).", "The learned potential PET-OMat, screening and relaxations of candidate slabs, 4 runs: from 63 s (at most 96 atoms, 1 face) to 5.7 min (at most 144 atoms, 7 faces) on 16 vCPUs, summing to 11 min.", "r²SCAN+rVV10 single point, 17 runs (spin-polarised): from 40 s (48 atoms, 18 k-points) to 13 min (144 atoms, 6 k-points, cell with vacuum) on 16 vCPUs (Intel Xeon), summing to 76 min.", "r²SCAN+rVV10 single point, 2 runs (144 atoms, 6 k-points, spin-polarised, cell with vacuum): 7.7 to 8.9 min each on 32 vCPUs (Intel Xeon).", "r²SCAN+rVV10 relaxation in a fixed cell, 10 runs (spin-polarised, cell with vacuum): from 89 s (48 atoms, 4 k-points, 4 steps) to 9.1 min (144 atoms, 2 k-points, 7 steps) on 16 vCPUs, summing to 41 min.", "r²SCAN+rVV10 single point with band energies, 5 runs (spin-polarised): from 31 s (48 atoms, 8 k-points, bands at 1 k-point) to 24 min (144 atoms, 6 k-points, bands at 11 k-points, cell with vacuum) on 16 vCPUs, summing to 52 min.", "r²SCAN+rVV10 single point with band energies, 2 runs (144 atoms, 6 k-points, bands at 14 k-points, spin-polarised, cell with vacuum): 23 to 30 min each on 32 vCPUs (Intel Xeon).", "HSE06 single point with band energies (48 atoms, 4 k-points, bands at 1 k-point, spin-polarised): 76 s on 32 vCPUs (AMD EPYC).", "HSE06 single point, 5 runs (spin-polarised, cell with vacuum): from 6.5 min (48 atoms, 4 k-points) to 30 min (96 atoms, 2 k-points) on 16 vCPUs (Intel Xeon), summing to 89 min.", "Together these used 110 vCPU-hours.", "These runs were for 5 cuts of its faces together."]}}